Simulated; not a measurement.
{"formula": "CoAs3", "space_group": "Im-3", "property": "point defect", "of": {"defect": "Co vacancy"}, "method": {"name": "r²SCAN supercell at one k-point, searched from several starting structures in PBEsol, corrected for its size, and set against HSE06's band edges", "program": "VASP 6.6.1, with our DFT code for the band edges and the permittivity, and pydefect 0.10.1 for the correction"}, "notes": ["Charges from +3 to −3 were calculated, in a supercell of 64 atoms whose images lie 11.6 Å apart. There, at one mean-value k-point, away from Γ, VASP relaxed 19 defect structures with PBEsol, and then, with r²SCAN, the best at each charge that the defect held. A relaxation stops, often at its first step in the second functional, once it is predicted to gain under 4 meV more in the first or 8 meV in the second, and that gain is counted. One that runs out of steps may have up to 50 meV left. The size correction (after Kumagai and Oba) uses a static permittivity of 24, from our DFT code's perturbation theory with r²SCAN. That functional gives this crystal a direct gap of only 0.18 eV, so the permittivity is a rough one, from a coarse k-mesh that avoids the points of high symmetry.", "Two or more of the vacancy's holes can bond the anions around it in many ways, and the search began from few of those. In our tests on cations' vacancies a wider one lowered some states by over 1 eV, and changed the stable charges of 25 of 38, mostly by adding a positive one low in the gap. So at the charges that hold that many holes the energy may be too high, and a stable charge or a level may be missing or wrong. Whether a charge more positive than −1 is stable isn't known, since that turns on an energy that this method can't give.", "HSE06 may make the gap of a non-magnetic compound of Co far too wide, as it does pyrite's by over 1 eV, so levels may lie nearer one edge or both than is given. The edges' error also passes into the formation energies of charged states, and of those with a shallow or localised carrier."], "caution": "The crystal's structure or ground state is in some doubt; see the notes after the results.", "values": {"host_band_gap_eV": 0.61, "stable_charges": [-1, -2], "further_charges_may_be_stable": true, "transition_levels": [{"charges": "-1/-2", "above_valence_band_eV": null, "below_conduction_band_eV": null}], "formation_energy_with_fermi_level_at_valence_band_top_eV": {"-1": null, "-2": 2.27}, "formation_energy_with_fermi_level_in_mid_gap_eV": 1.66, "growth_for_these_energies": {"favours_the_defect": "most", "chemical_potentials_from_elements_at_0_K_eV": {"Co": -1.14}, "in_equilibrium_with": ["elemental As"]}, "opposite_growth": {"chemical_potentials_from_elements_at_0_K_eV": {"Co": -0.22}, "in_equilibrium_with": ["solid CoAs₂ from the Materials Project"], "adds_to_formation_energy_eV": 0.92}, "unpaired_electrons": {"-2": 1}}, "structure": {"cell": {"a": 8.2}, "sites": [["Co", "8c", 0.25, 0.25, 0.25], ["As", "24g", 0, 0.1507, 0.3417]], "relaxed_in": "r²SCAN", "starting_structure": "a measured one from the Crystallography Open Database"}, "ground_state": {"method": "r²SCAN", "program": "our DFT code", "energy_above_hull_meV_per_atom": 0, "magnetic_order": "none"}, "notes_on_the_results": {"notes": ["Aligned by the mean electrostatic potential, HSE06's valence-band top lies 0.06 eV below r²SCAN's, and its conduction-band bottom 0.41 eV above r²SCAN's, whose gap is 0.13 eV with the supercell's settings. Unless it is said below, a deep level stays put while those edges move, so its depth changes by that edge's shift.", "The level (−1/−2) isn't given: a further hole may well be held like the one before it, but this method can't show how deeply. It isn't known whether the defect can turn positive.", "At a charge of −2, with one unpaired electron and 63% of the atoms' spin on five Co and two As, its 6 nearest As (at first 2.33 Å away) move by under 0.05 Å on average.", "These further numbers aren't settled. By r²SCAN's own states, at +3, +2, +1, 0, −1, −2 and −3, (0/−1) lies 0.33 eV inside the valence band, and (−1/−2) lies 0.14 eV inside the valence band.", "These numbers aren't settled, and are only for information. With the Fermi level at the valence-band top, the formation energy came out at 5.19 eV at a charge of +3, 4.31 eV at +2, 3.40 eV at +1, 2.26 eV or less at 0, 2.26 eV or less at −1 and 3.93 eV at −3. A bound isn't a run's energy, but that of the next charge with a weakly bound carrier added.", "The remaining notes are on the crystal's structure and ground state.", "In r²SCAN, a gap as narrow as this crystal's is often half the real one, or less."], "on_the_method": {"known_error": "This sort of defect wasn't checked systematically, but donors' levels deeper than 0.1 eV were 0.4 eV from measured ones on average, and anion vacancies' 0.6 eV; formation energies were 0.5 eV off for Schottky and Frenkel pairs, nearly all in halides, and a like calculation of neutral oxygen vacancies was 0.8 eV off."}}, "run_times": {"this_property": ["Our DFT code, r²SCAN single point (16 atoms, 32 k-points): 14 s on 4 vCPUs (Intel Xeon Platinum 8175M).", "Our DFT code, HSE06 single point with band energies, 2 runs (16 atoms, 4×4×4 k-mesh): 55 s (bands at 2 k-points) and 2.3 min (bands at 1 k-point) on 16 vCPUs.", "Our DFT code, r²SCAN single point with band energies (16 atoms, 4×4×4 k-mesh, bands at 4 k-points): 8 s on 4 vCPUs (Intel Xeon 6975P-C).", "Our DFT code, r²SCAN DFPT permittivity and Born charges with their ground state (16 atoms, 3×3×3 k-mesh): 26 min on 4 vCPUs (Intel Xeon 6975P-C).", "Our DFT code, r²SCAN DFPT Γ-point phonons with their ground state (16 atoms, 3×3×3 k-mesh): 93 min on 4 vCPUs (Intel Xeon Platinum 8124M).", "pydefect, finite-size charge corrections, 23 runs: 2 to 3 s each on 4 vCPUs, summing to 47 s.", "Its runs, timed or not, include those on the perfect crystal, and any on an element, but not those behind its hull of competing phases."]}}